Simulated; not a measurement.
{"formula": "CaLa3Pt2", "space_group": "Pmc2_1", "property": "optical response and colour of a metal", "method": {"name": "r²SCAN", "program": "dft", "known_error": "In our tests on 21 metals, its reflectance near 633 nm missed the measured one by 4 percentage points in the median, but by 19 to 28 in copper, TiN and AuAl₂, and in an earlier test by 38 in VN."}, "notes": ["The spectrum is that of independent particles, without local fields or spin–orbit coupling. The free electrons' damping isn't calculated, but taken as 0.1 eV. The transitions between bands are smeared by 0.1 eV, and their lifetimes, which would smooth peaks and dips, are left out.", "A reflectance is a flat surface's at normal incidence, and the colour is that of its mirror reflection in daylight. They and ε are means over polarisations. The film is free-standing and has that mean ε, and the sunlight is AM1.5G. The sphere is far smaller than the wavelength, and a value for a range is a mean over photon energy. The dip is the lowest clear local minimum from 390 to 750 nm, and its place is only rough.", "r²SCAN misplaces the f levels of La, so the transitions from or to them are unreliable.", "The lowest plasmon is taken as the first energy at which ε₁ rises through zero with an ε₂ under 2, or under 5 if that zero is sharp. The strongest peak of energy loss can lie far higher. Over 8 eV ε₁ often grazes zero, so the plasmon can be many eV wide, and another zero could have counted. Its energy hasn't been tested against measurement."], "values": {"unscreened_plasma_energy_of_free_electrons_eV": 2.3, "least_unscreened_plasma_energy_over_polarisations_eV": 1.49, "polarisation_of_plasmon_and_onset": "along a", "lowest_plasmon_eV": 10.93, "interband_onset_eV": null, "reflectance_percent": {"450 nm": 38, "550 nm": 53, "633 nm": 60, "650 nm": 61}, "permittivity_at_633_nm": {"ε1": -6.9, "ε2": 15}, "dip_in_reflectance": {"wavelength_nm": 410, "reflectance_percent": 27}, "interband_ε2": {"0.5 eV": 86, "0.75 eV": 50, "1 eV": 29, "1.25 eV": 22, "1.5 eV": 21, "2 eV": 14, "3 eV": 5.8, "5 eV": 9.0}, "plasmonic_quality_−ε1/ε2_at_633_nm": 0.47, "colour_CIELAB": {"L*": 78, "a*": 0, "b*": 16, "C*": 16}, "sunlight_absorbed_by_an_opaque_piece_percent": 44, "daylight_through_a_10_nm_film_percent": 37, "width_of_hyperbolic_range_eV": 0.0, "absorption_of_a_small_sphere_in_water_um2_per_um3": {"400 to 700 nm": 26, "700 to 1350 nm": 6.3}, "mean_interband_ε2_from_800_to_2500_nm": 37}, "structure": {"cell": {"a": 4.999, "b": 9.147, "c": 7.505}, "sites": [["Ca", "2a", 0, 0.0863, 0], ["La", "2a", 0, 0.3373, 0.3607], ["La", "2b", 0.5, 0.1573, 0.6505], ["La", "2b", 0.5, 0.4102, 0.0027], ["Pt", "2a", 0, 0.3394, 0.753], ["Pt", "2b", 0.5, 0.1687, 0.2517]], "relaxed_in": "r²SCAN", "starting_structure": "a calculated one from the Alexandria database"}, "ground_state": {"method": "r²SCAN", "program": "dft", "energy_above_hull_meV_per_atom": 27, "magnetic_order": "none"}, "notes_on_the_results": {"notes": ["The free electrons' plasma energy is 2.30 eV (3.1 along a, 1.5 along b and 2.1 along c). The plasmon is given for light polarised along a, where the crystal conducts best. That polarisation's ε₁ first rises through zero at 1.49 eV, but with an ε₂ of 21 that is too damped to count as a plasmon. The lowest zero that is sharp, or has little loss, is the plasmon at 10.93 eV.", "Up to 8 eV, the mean ε₂ of the transitions between bands has a local peak of 11 at 3.6 eV. For light polarised along a, the ε₂ of the transitions between bands is already over 1 at 0.3 eV, the lowest energy that is looked at, so no onset is given. A clear window, in which it stays under 1 just above the plasmon, is looked for only where the plasmon lies under 5 eV.", "At 633 nm, depending on the polarisation, it reflects 63% along a, 58% along b and 61% along c, a contrast of 5 points.", "Between 0.5 and 5 eV, a small sphere of it in water absorbs with its most prominent peak at 2.76 eV, where its cross-section for each volume is 38 μm² per μm³ and ε is −1.3 + 6.1i for the polarisation that absorbs most. By 5 eV that cross-section has risen further, to 57. The sphere's plasmon needs ε₁ near −3.5 and a small ε₂.", "From 4.42 eV to 4.98 eV, ε₁ is negative for one polarisation and positive for another, and that is the widest of several such stretches. But to count as hyperbolic it has to be larger in size than ε₂ in both, and no such range is 0.05 eV wide. Within that stretch it comes nearest at 4.77 eV, where ε is 1.5 + 9.4i along a, −1.6 + 9.5i along b and −0.67 + 9.1i along c."]}, "run_times": {"this_property": ["r²SCAN single point with independent-particle optics (12 atoms, 200 k-points, 100-point k-mesh for the optics, 278 bands, k·p interpolation between the k-points): 5.1 min on 4 vCPUs (AMD EPYC)."]}}